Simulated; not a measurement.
{"formula": "SrWO4", "space_group": "I4_1/a", "property": "point defect", "of": {"defect": "La on Sr's site"}, "method": {"name": "HSE06 supercell at one k-point, with the atoms held where r²SCAN left them after a search in PBEsol, and corrected for its size", "program": "VASP 6.6.1, with our DFT code for the band gap and the permittivities, and pydefect 0.10.1 for the correction", "known_error": "Twenty donors' levels were 0.13 eV from measured ones on average, but the eight deeper than 0.1 eV were 0.3 off and the worst 1.2."}, "notes": ["Charges from +1 to −1 were calculated, in a supercell of 60 atoms whose images lie 10.5 Å apart. There, at one k-point, VASP relaxed nine defect structures with PBEsol, and then, with r²SCAN, the best at each charge that the defect held. A relaxation stops, often at its first step in the second functional, once it is predicted to gain under 4 meV more in the first or 8 meV in the second, and that gain is counted. One that runs out of steps may have up to 50 meV left. The size correction (after Kumagai and Oba) uses a static permittivity of 7.6 to 9.2 by axis.", "Where La has a partly filled d or f shell, its levels are less sure, since its structures and spins are r²SCAN's, and a hybrid too can misplace such a shell.", "Only the nearest neighbours are listed, so longer bonds may be left out.", "In such a compound of W, HSE06's gap may be too wide as well as too narrow, and the levels' depths err with it.", "The remaining notes are on the crystal's structure and ground state.", "In a wide-gap oxide of Ti, V, Nb, Ta, Mo or W, the gap in r²SCAN is typically 0 to 15% below the measured edge of absorption, by our tests."], "values": {"host_band_gap_eV": 6.05, "stable_charges": [1, 0], "further_charges_may_be_stable": true, "transition_levels": [{"charges": "+1/0", "above_valence_band_eV": 5.2, "below_conduction_band_eV": 0.85}]}, "structure": {"origin_choice": 2, "cell": {"a": 5.431, "c": 11.936}, "sites": [["Sr", "4a", 0, 0.25, 0.125], ["W", "4b", 0, 0.25, 0.625], ["O", "16f", 0.1411, 0.015, 0.7076]], "relaxed_in": "r²SCAN", "starting_structure": "a calculated one from the Materials Project"}, "ground_state": {"method": "r²SCAN", "program": "our DFT code", "energy_above_hull_meV_per_atom": 0, "magnetic_order": "none"}, "notes_on_the_results": {"notes": ["VASP then ran HSE06 on two of the defect's structures and on the perfect cell, with the atoms held. Those are the states that were stable in r²SCAN or might become so, and the hybrid hasn't tested any other charge. The valence-band top is the perfect cell's highest level, moved by r²SCAN's step from its k-point to the true top, and the gap of 6.0 eV is HSE06's by our DFT code. These values leave out spin–orbit coupling, which narrows the ground state's gap by 0.05 eV.", "As the Fermi level rises through the gap, the defect's charge goes from +1 to 0. (+1/0) lies 5.20 eV above the valence-band top and 0.85 eV below the conduction-band bottom. No negative state was found to be stable in the gap (but no starting structure put a second electron into the first one's distortion).", "Counting from the valence-band top, the study from r²SCAN's energies, in the same gap, has (+1/0) at 4.65 eV.", "At a charge of +1, it has 8 O at 2.50 to 2.53 Å, where Sr had 8 O at 2.58 to 2.62 Å. At a charge of 0, with one unpaired electron and 81% of the atoms' spin on one W, it has 8 O at 2.37 to 2.57 Å, where Sr had 8 O at 2.58 to 2.62 Å.", "The study in r²SCAN traps an electron 1.39 eV from the conduction-band bottom, at a charge of 0. Methods can differ by half an eV or more on such a carrier, even on one structure."]}, "run_times": {"this_property": ["Our DFT code, r²SCAN single point (12 atoms, 75 k-points): 4 s on 4 vCPUs (AMD EPYC).", "Our DFT code, HSE06 single point with band energies (12 atoms, 32 k-points, bands at 1 k-point): 25 s on 16 vCPUs (AMD EPYC).", "Our DFT code, r²SCAN single point with band energies (12 atoms, 128 k-points, bands at 4 k-points): 10 s on 4 vCPUs (Intel Xeon).", "Our DFT code, r²SCAN DFPT Γ-point phonons, permittivity and Born charges with their ground state (12 atoms, 75 k-points): 3.2 min on 16 vCPUs (AMD EPYC).", "pydefect, finite-size charge corrections, 18 runs: 2 to 3 s each on 4 vCPUs (AMD EPYC), summing to 37 s.", "Its runs, timed or not, include those on the perfect crystal, and the semilocal search for the defect's structures."]}}